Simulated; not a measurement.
{"formula": "Ca8N4Se", "space_group": "F-43m", "property": "second-order optical susceptibility", "method": {"name": "r²SCAN perturbation theory to third order, for the electrons at low frequency with the ions held", "program": "The DFT code, with our own scripts for the figures over directions", "known_error": "In our tests on CdTe, ZnGeP₂, GaAs and ZnO, whose gaps in r²SCAN are under 1.5 eV, the largest entries were 1.2, 1.2, 1.35 and 3.2 times those measured with infrared light (ZnO's by Zu et al., arXiv:2304.14532), and a smaller entry was far rougher."}, "notes": ["The response has local fields but no excitons, and keeps r²SCAN's own gap, which is about 1.1 eV on its k-mesh, though a mesh can miss the band edges.", "d is half of χ⁽²⁾, in Voigt's notation with x, y and z along a, b and c. Symmetry, and Kleinman's at low frequency, gives the entries that aren't listed, and all change sign in the inverted crystal.", "A powder's d is Kurtz and Perry's root mean square over orientations, which ignores phase matching. The largest d is a size, without its sign.", "Miller's ratio is the powder's d over the cube of the mean linear susceptibility.", "A direction in square brackets is a lattice vector's."], "structure": {"cell": {"a": 10.618}, "sites": [["Ca", "16e", 0.1467, 0.1467, 0.1467], ["Ca", "16e", 0.6078, 0.6078, 0.6078], ["N", "16e", 0.3759, 0.3759, 0.3759], ["Se", "4a", 0, 0, 0]], "relaxed_in": "r²SCAN", "starting_structure": "a calculated one from the Alexandria database"}, "values": {"powder_d_pm_per_V": 32.4, "largest_d_with_pump_and_harmonic_polarised_alike_pm_per_V": 44.2, "light_polarised_for_that_d": "along [111]", "d_pm_per_V": {"d14": -38.3}, "refractive_index": 2.802, "miller_ratio_pm_per_V": 0.101}, "ground_state": {"method": "r²SCAN", "program": "dft", "energy_above_hull_meV_per_atom": 82, "magnetic_order": "none"}, "notes_on_the_results": {"notes": ["The remaining notes are on the crystal's structure and ground state.", "At its size, the gap in r²SCAN is typically 20 to 40% too narrow, by our tests, and can be under half the real one."]}, "run_times": {"this_property": ["r²SCAN DFPT Raman tensors and χ⁽²⁾ with their ground state (13 atoms, 3×3×3 k-mesh, 5×5×5 k-mesh for the density and further k-points of its own for the field's response): 1.9 min on 16 vCPUs (Intel Xeon)."]}}